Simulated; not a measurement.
{"property": "how strain changes a hop's barrier", "host": "zinc-blende GaAs", "formula": "GaAs", "defect": "an interstitial H", "symbol": "H_i", "method": "Plane-wave PAW DFT, in a supercell of 256 sites with one k-point away from Γ, Gaussian smearing of 0.01 eV and no symmetry, at 0 K and without vibrations, dispersion or spin–orbit coupling. The starts are the lowest form and the highest saddle of the lowest path for long-range travel that a search with elastic bands had found in r²SCAN, without strain and with an older build. r²SCAN relaxed the atoms to 0.005 eV/Å without strain, and to 0.01 at each strain of the series. The saddle, to twice those forces, came from a minimum-mode search that tested its curvature and order once but not its ends, and was mostly followed by relaxations across that mode and our own Newton steps along it. HSE06 and PBEsol each moved the atoms again, without strain. Each method has its own lattice and elastic constants, and its cutoff's middle is 570 eV in r²SCAN, 510 eV in HSE06 and 510 eV in PBEsol. Each relaxed cell was searched for lower electronic states. A strained one starts from the unstrained structure and magnetic order, so another form may come lower under strain. Dipoles come from the stress less the perfect supercell's, averaged over the defect's own symmetry. Charged formation energies have Kumagai and Oba's correction, with r²SCAN's static permittivity and its slope in the strain. Their dipoles take the band edge's own slope, in place of the program's estimated offset. A barrier is a plain difference of energies.", "known_error": "This kind missed its check against measurements. The main methods missed five measured migration volumes, all small, by 93% of their mean size on average. Only one was in a host with a gap, germanium, where r²SCAN has the right sign but over twice the size. No saddle's anisotropy was checked. A migration volume can depend on the supercell's size, mostly in oxides and Ge. In r²SCAN a larger supercell changed 13 of 77 migration volumes by over 10% and 0.5 Å³, with a median of 19% among those. Ten of them were among the 32 in oxides, and two among the five in Ge.", "definitions": "Strain and stress are positive in tension. The conventional cell's a lies along x and its b in the plane of x and y, and tensors are listed as xx, yy, zz, yz, xz and xy. The elastic dipole is minus the formation energy's slope in the strain, with the atoms' chemical potentials fixed. The relaxation volume is that energy's slope in the pressure, where 1 Å³ is 6.24 meV/GPa. It's the crystal's change of volume at a fixed number of sites. An atom's listed neighbours are only its nearest, and may leave out bonds that are over about a tenth longer. A charged defect's values depend on where its electrons go, and have the Fermi level tied to the valence band's top unless they name the conduction band. Where a strain splits either edge, dipoles and slopes take its mean. The barrier is the saddle's energy over the lowest form's, which needn't lie beside it, and leaves out the defect's formation. The migration dipole is the saddle's less the mean over the lowest form's orientations, and a positive migration volume means that pressure raises the barrier. Under biaxial strain the crystal is a film on the named plane with a free face, and under uniaxial stress a bar along the named direction with free sides, both by linear elasticity. Slopes are for the printed orientation under each equivalent plane or direction. The series takes at each sign the one that lowers the energy most, as if the defect could turn, and does so for the form and the saddle separately, so it gives the easiest copy of this hop, which needn't be enough for long-range travel. The barrier's slopes hold only while a strain splits the lowest form's orientations by less than kT.", "notes": ["This charge needn't be the stable one at a given Fermi level."], "host_crystal": {"space_group": "F-43m", "a_b_c_Å": {"r²SCAN": [5.668, 5.668, 5.668], "HSE06": [5.683, 5.683, 5.683], "PBEsol": [5.659, 5.659, 5.659]}, "volume_per_atom_Å3": {"r²SCAN": 22.76, "HSE06": 22.95, "PBEsol": 22.65}, "bulk_modulus_GPa": {"r²SCAN": 72, "HSE06": 72, "PBEsol": 69}, "elastic_constants_in_r²SCAN_GPa": {"C11": 117, "C12": 50, "C44": 60}, "band_gap_eV": {"r²SCAN": 0.96, "HSE06": 1.29, "PBEsol": 0.43}, "gap_under_pressure_meV_per_GPa": {"r²SCAN": 110.7, "HSE06": 118.0, "PBEsol": 106.9}}, "lowest_form": {"charge": -1, "net_spin_μB": 0, "structure_in_r²SCAN": {"point_group_within_0.04_Å": "3m", "in_words": "One H lies between the sites, with 1 Ga at 1.65 Å. One Ga has 1 H at 1.65 Å and 3 As at 2.43 Å, and lies 0.70 Å from a site of Ga, which in the perfect crystal has 4 neighbours at a mean 2.45 Å.", "nearest_atoms_Å": ["Ga 0.48 -0.48 0.48", "H -0.48 0.48 -0.48", "As -0.58 0.57 2.40", "As -0.58 -2.40 -0.58", "As 2.40 0.57 -0.57"]}, "Bader_charges_and_volumes_in_r²SCAN": "H -0.48 e and 6.9 Å³; Ga +0.88 e and 14.9 Å³; the perfect host's As -0.77 e and 28.9 Å³; the perfect host's Ga +0.77 e and 16.7 Å³", "elastic_dipole_eV": {"r²SCAN": [1.4, 1.4, 1.4, 0.4, -0.4, 0.4], "HSE06": [1.4, 1.4, 1.4, 0.3, -0.3, 0.3], "PBEsol": [0.7, 0.7, 0.7, 0.5, -0.5, 0.5]}, "relaxation_volume_Å3": {"r²SCAN": 3.0, "HSE06": 3.1, "PBEsol": 1.6}, "relaxation_volume_with_the_Fermi_level_at_the_conduction_band_Å3": {"r²SCAN": -14.7, "HSE06": -15.8, "PBEsol": -15.5}}, "saddle": {"charge": -1, "net_spin_μB": 0, "structure_in_r²SCAN": {"point_group_within_0.04_Å": "mm2", "in_words": "One H lies between the sites, with 1 Ga at 1.69 Å. The host's other largest moves are Ga by 0.39 Å, As by 0.32 Å and As by 0.32 Å.", "nearest_atoms_Å": ["H 0.00 0.00 0.00", "Ga 0.00 1.69 0.00", "As 1.63 0.77 1.63", "As -1.63 0.77 -1.63"]}, "Bader_charges_and_volumes_in_r²SCAN": "H -0.43 e and 7.3 Å³", "elastic_dipole_eV": {"r²SCAN": [4.6, -4.8, 4.6, 0.0, 7.8, 0.0], "HSE06": [4.4, -4.8, 4.4, 0.0, 7.7, 0.0], "PBEsol": [3.6, -4.1, 3.6, 0.0, 6.5, 0.0]}, "relaxation_volume_Å3": {"r²SCAN": 3.3, "HSE06": 3.0, "PBEsol": 2.4}, "relaxation_volume_with_the_Fermi_level_at_the_conduction_band_Å3": {"r²SCAN": -14.5, "HSE06": -15.9, "PBEsol": -14.8}}, "hop": {"largest_moves_between_its_ends": "H by (2.7, 0.0, -2.7) Å and Ga by (0.8, 0.0, -0.8) Å", "barrier_eV": {"r²SCAN": 0.94, "HSE06": 0.96, "PBEsol": 0.81}, "migration_dipole_eV": {"r²SCAN": [3.2, -6.2, 3.2, 0.0, 7.8, 0.0], "HSE06": [3.0, -6.2, 3.0, 0.0, 7.7, 0.0], "PBEsol": [2.9, -4.8, 2.9, 0.0, 6.5, 0.0]}, "migration_volume_Å3": {"r²SCAN": 0.2, "HSE06": -0.1, "PBEsol": 0.8}, "slopes_of_the_barrier": {"meV_per_%_of_biaxial_strain": {"(0 0 1), (1 0 0)": {"r²SCAN": 57, "HSE06": 58, "PBEsol": 45}, "(0 1 0)": {"r²SCAN": -118, "HSE06": -114, "PBEsol": -102}}, "meV_per_%_of_strain_under_uniaxial_stress": {"[1 1 0], [1 -1 0], [0 1 1], [0 1 -1]": {"r²SCAN": 28, "HSE06": 28, "PBEsol": 22}, "[1 0 -1]": {"r²SCAN": 22, "HSE06": 22, "PBEsol": 16}, "[1 0 1]": {"r²SCAN": -137, "HSE06": -134, "PBEsol": -116}}}, "classical_rates_with_an_assumed_prefactor_of_1e13_per_s": {"at_400_°C": {"log10_of_hops_per_s": {"r²SCAN": 5.9, "HSE06": 5.8, "PBEsol": 7.0}, "factor_at_1_GPa_of_pressure": {"r²SCAN": 0.98, "HSE06": 1.0, "PBEsol": 0.92}, "range_of_the_methods_in_decades": 1.2}}}, "agreement_of_the_methods": "Each of the defect's volumes and slopes has 3 methods. Of the 10 that aren't close to zero, they differ on the sign of 1 (the migration volume), and their range is a median 22% of the largest size.", "series_in_r²SCAN": {"hydrostatic_pressure": {"volume_change_%": [-1.5, 0.0, 1.5], "pressure_GPa": [1.13, 0.0, -1.05], "lowest_form": {"mean_distance_from_H_to_its_1_nearest_Ga_Å": [1.66, 1.654, 1.647]}, "saddle": {"mean_distance_from_H_to_its_1_nearest_Ga_Å": [1.688, 1.687, 1.686]}, "barrier_eV": [0.946, 0.945, 0.943]}, "biaxial_strain_on_(0 0 1)_unless_another_is_named": {"strain_%": [-2.0, -1.0, 0.0, 1.0, 2.0], "stress_GPa": [-2.68, -1.29, 0.0, 1.2, 2.31], "volume_change_per_unit_strain": 1.15, "lowest_form": {"mean_distance_from_H_to_its_1_nearest_Ga_Å": [1.661, 1.657, 1.654, 1.65, 1.646]}, "saddle": {"plane": ["(0 0 1)", "(0 0 1)", null, "(0 1 0)", "(0 1 0)"], "mean_distance_from_H_to_its_1_nearest_Ga_Å": [1.666, 1.677, 1.687, 1.663, 1.647]}, "barrier_eV": [0.818, 0.884, 0.945, 0.825, 0.703]}, "uniaxial_stress_along_[1 1 0]_unless_another_is_named": {"strain_%": [-1.0, 0.0, 1.0], "stress_GPa": [-1.26, 0.0, 1.19], "volume_change_per_unit_strain": 0.56, "lowest_form": {"direction": ["[1 -1 0]", null, "[1 1 0]"], "mean_distance_from_H_to_its_1_nearest_Ga_Å": [1.656, 1.654, 1.654]}, "saddle": {"direction": ["[1 1 0]", null, "[1 0 1]"], "mean_distance_from_H_to_its_1_nearest_Ga_Å": [1.683, 1.687, 1.659]}, "barrier_eV": [0.921, 0.945, 0.809]}}, "run_times": ["r²SCAN relaxation and search for lower states of the perfect supercell, in the DFT code (256 atoms): 332 s on 32 vCPUs (AMD EPYC).", "r²SCAN relaxation and search for lower states, in the DFT code (257 atoms): 569 s on 32 vCPUs (Intel Xeon).", "r²SCAN relaxations and searches for lower states under strain of the perfect supercell, in the DFT code, 6 runs (256 atoms): 586 to 1,171 s each on 32 vCPUs (AMD EPYC).", "r²SCAN relaxations and searches for lower states under strain, in the DFT code (257 atoms): 3,180 s on 32 vCPUs (AMD EPYC).", "r²SCAN saddle search and search for lower states, in the DFT code (257 atoms): 2,598 s on 32 vCPUs (Intel Xeon).", "r²SCAN saddle searches and searches for lower states under strain, in the DFT code (257 atoms): 4,449 s on 32 vCPUs (Intel Xeon).", "HSE06 relaxation and search for lower states of the perfect supercell, in the DFT code (256 atoms): 126 s on one H200.", "HSE06 relaxation and search for lower states, in the DFT code (257 atoms): 130 s on one H200.", "HSE06 saddle search and search for lower states, in the DFT code (257 atoms): 130 s on one H200.", "PBEsol relaxation and search for lower states of the perfect supercell, in the DFT code (256 atoms): 241 s on 32 vCPUs (AMD EPYC).", "PBEsol relaxation and search for lower states, in the DFT code (257 atoms): 328 s on 32 vCPUs (AMD EPYC).", "PBEsol saddle search and search for lower states, in the DFT code (257 atoms): 533 s on 32 vCPUs (Intel Xeon)."]}